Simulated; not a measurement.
{"formula": "PbSnBr4", "space_group": "P2/m", "property": "spin–orbit splittings at the band edges", "method": {"name": "r²SCAN with spin–orbit coupling", "program": "dft", "known_error": "In our tests on 11 semiconductors with no atom heavier than tellurium, r²SCAN's split-off energies were typically 5% under the measured ones (in Carrier and Wei, arXiv:cond-mat/0403409), while its gaps are usually too narrow, and its spin splittings have had only one test against measurement (Sakano et al., arXiv:1205.3005)."}, "notes": ["The bands, and so the gap, were made self-consistent with spin–orbit coupling, with no atom moved.", "The crystal has an inversion, which with time reversal keeps every level twofold, so no band's spins are split.", "Coordinates of k are in the reciprocal axes of the conventional cell.", "The remaining notes are on the crystal's structure and ground state.", "Without spin–orbit coupling, the gap in r²SCAN+rVV10 of a halide of Tl or Pb is typically about 10% too narrow.", "With spin–orbit coupling a gap in r²SCAN+rVV10 is usually too narrow, so it needn't be nearer the real one than the gap without."], "structure": {"cell": {"a": 6.31, "b": 4.349, "c": 7.53, "beta": 90.01}, "sites": [["Pb", "1a", 0, 0, 0], ["Sn", "1f", 0, 0.5, 0.5], ["Br", "2m", 0.2637, 0, 0.3377], ["Br", "2n", 0.2672, 0.5, 0.8291]], "relaxed_in": "r²SCAN+rVV10", "starting_structure": "a calculated one from the Alexandria database"}, "values": {"r²SCAN_gap_without_the_coupling_eV": 2.29, "r²SCAN_gap_with_the_coupling_eV": 2.0, "valence_top_at": "near k = (0.5, 0.33, 0)", "conduction_bottom_at": "zone-boundary point k = (0.5, 0, 0)", "valence_spin_splitting_meV": 0, "valence_spin_splitting_coefficient_α_eV_Å": 0, "conduction_spin_splitting_meV": 0, "conduction_spin_splitting_coefficient_α_eV_Å": 0}, "ground_state": {"method": "r²SCAN+rVV10", "program": "dft", "energy_above_hull_meV_per_atom": 48, "magnetic_order": "none"}, "notes_on_the_results": {"notes": ["Without the coupling, neither edge is a threefold level that lies clear of the other bands, so no split-off energy is given."]}, "run_times": {"this_property": ["r²SCAN single point, 2 runs (6 atoms): 8 s (48 k-points) and 19 s (180 k-points) on 4 vCPUs (Intel Xeon).", "r²SCAN single point with band energies, 2 runs (6 atoms, 48 k-points): 9 s (bands at 26 k-points) and 17 s (bands at 102 k-points) on 4 vCPUs (Intel Xeon).", "r²SCAN+SOC single point with band energies (6 atoms, 48 k-points, with a search for the band edges over many further k-points): 7 s on 16 vCPUs (Intel Xeon).", "Together these used 5.4 vCPU-minutes."]}}